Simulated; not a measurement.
{"material": "amorphous Al₆₉La₃₁ oxide", "family": "amorphous high-κ oxides", "design": {"base": "Al", "second": "La", "second_percent": 31, "third": null, "third_percent": 0, "fourth": null, "fourth_percent": 0, "nitrogen": 0}, "nominal_atomic_percent": {"Al": 27.6, "La": 12.4, "O": 60.0}, "method": "One cell of this glass, which learned potentials quenched from the melt and DFT then relaxed. One cell's values scatter about the glass's. Springs kept the hot anions from pairing. So fast a quench leaves more disorder than a real glass has, and the composition may really crystallise or unmix. VASP then calculated the cells in r²SCAN+rVV10 at one k-point, without spin. A cell counts as relaxed if no force is over 0.15 eV/Å. A learned potential proposes how the ions follow a strain or a field, and directions in which it slides are pinned. That can leave one cell's modulus a fifth too high. The moduli are Voigt's averages, an upper bound. Neighbours are counted within 1.32 times the cation's usual distance to its three nearest anions, and their means are over the cations. The mean bond length averages each kind of bond's median. The formation energy is from the elements' crystals and molecules, whose runs had their own cutoff and k-meshes, with no correction. The electrons' responses are plain r²SCAN's. The spectrum is of independent electrons on a finer mesh, with the empty bands raised by HSE06's shift. Tauc's line is fitted where α is 30,000 to 200,000 per cm, and no gap is given where it ends well below the cells' lowest transitions. The index is at 633 nm, from ε∞ in a finite field, with that spectrum's dispersion.", "check_against_measurements": {"summary": "Against measurements on dense films and bulk glasses of oxides and oxynitrides, this method's mean error, and its root-mean-square error in a change, were: density 1% low and 5% (45 cases); Young's modulus 18% low and 21% (29 cases); index 1% high and 3% (34 cases); dielectric constant κ 3% low and 37% (76 cases); Tauc gap 13% low and 23% (31 cases, and 1 with no value). Over amorphous materials of all sorts, they were 1% high and 2% for 50 bond lengths, and 1% high and 13% for 53 coordination numbers. No formation energy or thermal conductivity was compared.", "properties": {"density": {"bar": "met", "least_change_taken_as_resolved": "12%"}, "Young's modulus": {"bar": "missed, with an error in a change of 21% (23% among films), against a bar of 11% and 64% for predicting no change", "least_change_taken_as_resolved": "26%"}, "refractive index": {"bar": "missed, with an error in a change of 4.1% among films, against a bar of 3.5% and 19% for predicting no change", "least_change_taken_as_resolved": "7%"}, "dielectric constant κ": {"bar": "missed, with an error in a change of 37% (45% among films), against a bar of 15% and 90% for predicting no change", "least_change_taken_as_resolved": "57%"}, "Tauc gap": {"bar": "missed, with an error in a change of 23%, against a bar of 9% and 39% for predicting no change", "least_change_taken_as_resolved": "26%"}, "mean bond length": {"bar": "missed, with an error in a change of 2.7% among films, against a bar of 2% and 22% for predicting no change", "least_change_taken_as_resolved": "4%"}, "mean coordination number": {"bar": "missed, with an error in a change of 13% (15% among films), against a bar of 10% and 69% for predicting no change", "least_change_taken_as_resolved": "17%"}}}, "atoms_in_the_cell": {"Al": 27, "La": 13, "O": 60}, "density_g_per_cm3": 4.49, "youngs_modulus_gpa": 109.447, "mean_coordination": 5.275, "mean_bond_length_angstrom": 2.114, "formation_energy_ev_per_atom": -3.413, "static_dielectric_constant": 15.676, "refractive_index": 1.829, "tauc_gap_ev": 5.846, "bulk_modulus_gpa": 84.839, "shear_modulus_gpa": 42.587, "electronic_dielectric_constant": 3.277, "hse06_gap_between_levels_at_gamma_ev": 5.437, "failures": [], "structure_from_the_learned_potential": {"cubic_cell_side_angstrom": 10.93, "positions_angstrom": {"Al": [[1.179, 1.23, 3.93], [9.186, 1.71, 3.364], [5.89, 1.025, 4.12], [0.401, 9.673, 3.007], [3.634, 3.25, 3.969], [9.36, 8.975, 9.753], [9.824, 0.504, 0.733], [2.917, 5.492, 6.094], [7.555, 7.575, 8.162], [2.991, 10.014, 8.78], [4.575, 4.451, 8.206], [9.473, 5.509, 9.648], [9.115, 3.367, 0.782], [10.073, 10.28, 5.594], [8.306, 8.577, 3.851], [7.487, 4.602, 8.126], [0.236, 6.477, 0.529], [5.903, 9.939, 10.163], [7.021, 3.878, 2.74], [7.073, 1.44, 1.038], [0.977, 0.981, 7.172], [7.009, 9.956, 6.424], [8.795, 5.855, 5.469], [7.47, 3.266, 5.403], [5.489, 9.27, 2.398], [0.008, 7.111, 3.741], [1.0, 9.409, 0.004]], "La": [[3.401, 7.367, 10.223], [0.346, 3.715, 5.884], [3.54, 0.725, 1.243], [0.502, 7.608, 7.578], [8.83, 1.603, 8.568], [5.006, 1.313, 7.324], [7.24, 7.13, 0.728], [5.73, 6.7, 5.23], [3.004, 6.594, 2.598], [2.841, 9.304, 5.156], [4.911, 4.169, 0.43], [1.173, 3.662, 1.844], [1.696, 3.965, 9.335]], "O": [[7.669, 5.971, 6.885], [2.49, 4.286, 4.873], [8.409, 9.649, 5.299], [9.563, 7.652, 0.132], [7.218, 0.234, 7.67], [10.832, 2.489, 3.624], [1.596, 5.306, 7.215], [0.157, 10.308, 1.296], [0.168, 6.148, 9.495], [2.529, 2.149, 3.086], [7.158, 8.799, 2.582], [5.142, 9.076, 0.647], [6.616, 4.413, 4.36], [3.637, 5.304, 9.399], [10.481, 2.171, 0.593], [0.193, 9.224, 9.434], [4.713, 6.426, 0.863], [0.56, 9.277, 5.824], [2.686, 8.395, 8.162], [3.955, 4.423, 2.68], [7.067, 3.085, 7.082], [2.512, 10.198, 10.492], [0.297, 5.989, 2.44], [1.475, 7.869, 0.674], [6.098, 2.428, 2.174], [1.417, 8.189, 3.529], [6.046, 4.318, 9.095], [8.687, 3.285, 2.506], [6.489, 8.325, 6.902], [4.798, 2.23, 4.833], [7.161, 8.722, 9.703], [3.173, 7.001, 5.271], [8.523, 0.727, 1.94], [9.934, 8.503, 3.253], [10.487, 6.389, 5.306], [3.667, 2.975, 8.094], [1.811, 5.382, 0.473], [9.824, 4.902, 0.356], [9.137, 4.11, 8.608], [4.574, 5.272, 6.679], [10.208, 0.422, 6.952], [10.372, 0.125, 3.974], [2.481, 0.198, 7.579], [0.478, 2.447, 8.004], [5.731, 10.719, 5.454], [2.866, 2.682, 0.308], [7.66, 1.725, 4.455], [7.888, 2.517, 10.816], [7.962, 6.936, 4.368], [1.908, 10.643, 3.313], [6.94, 4.993, 1.43], [5.966, 0.584, 0.02], [9.101, 10.719, 10.247], [9.154, 8.287, 8.083], [4.541, 8.245, 3.458], [5.241, 0.022, 2.815], [7.846, 6.194, 9.356], [1.46, 1.548, 5.597], [9.026, 4.105, 5.417], [4.729, 10.238, 8.878]]}}, "structure_relaxed_by_dft": {"cubic_cell_side_angstrom": 10.892, "positions_angstrom": {"Al": [[1.173, 1.228, 3.918], [9.132, 1.691, 3.354], [5.856, 0.97, 4.176], [0.394, 9.638, 2.994], [3.625, 3.231, 3.969], [9.318, 8.948, 9.69], [9.781, 0.515, 0.73], [2.893, 5.452, 6.06], [7.542, 7.516, 8.12], [2.997, 9.96, 8.731], [4.56, 4.436, 8.176], [9.462, 5.515, 9.618], [9.069, 3.384, 0.787], [10.017, 10.238, 5.573], [8.274, 8.547, 3.851], [7.472, 4.575, 8.108], [0.248, 6.469, 0.539], [5.917, 9.912, 10.101], [6.973, 3.888, 2.707], [7.034, 1.458, 1.0], [0.986, 0.946, 7.145], [6.953, 9.891, 6.437], [8.751, 5.811, 5.44], [7.405, 3.243, 5.379], [5.481, 9.257, 2.386], [0.002, 7.082, 3.74], [0.987, 9.398, 10.883]], "La": [[3.379, 7.357, 10.208], [0.315, 3.678, 5.899], [3.543, 0.744, 1.216], [0.523, 7.572, 7.53], [8.815, 1.608, 8.538], [4.978, 1.312, 7.345], [7.237, 7.135, 0.742], [5.693, 6.666, 5.201], [2.994, 6.573, 2.623], [2.862, 9.3, 5.14], [4.885, 4.191, 0.423], [1.148, 3.662, 1.859], [1.681, 3.942, 9.324]], "O": [[7.637, 5.926, 6.857], [2.446, 4.258, 4.84], [8.351, 9.607, 5.301], [9.547, 7.627, 0.116], [7.184, 0.214, 7.665], [10.782, 2.473, 3.616], [1.579, 5.266, 7.185], [0.149, 10.283, 1.29], [0.206, 6.145, 9.474], [2.525, 2.14, 3.071], [7.143, 8.793, 2.582], [5.166, 9.064, 0.637], [6.572, 4.406, 4.336], [3.63, 5.317, 9.348], [10.447, 2.18, 0.616], [0.194, 9.219, 9.373], [4.713, 6.436, 0.889], [0.561, 9.262, 5.803], [2.69, 8.341, 8.12], [3.976, 4.428, 2.717], [7.049, 3.054, 7.069], [2.511, 10.168, 10.44], [0.285, 5.974, 2.43], [1.46, 7.873, 0.69], [6.038, 2.487, 2.065], [1.409, 8.16, 3.528], [6.027, 4.285, 9.066], [8.632, 3.268, 2.508], [6.444, 8.257, 6.9], [4.788, 2.214, 4.845], [7.184, 8.699, 9.651], [3.149, 6.972, 5.26], [8.464, 0.732, 1.919], [9.893, 8.47, 3.247], [10.443, 6.345, 5.296], [3.642, 2.961, 8.101], [1.843, 5.383, 0.497], [9.835, 4.889, 0.354], [9.151, 4.12, 8.552], [4.551, 5.206, 6.624], [10.158, 0.447, 6.902], [10.314, 0.119, 3.954], [2.505, 0.16, 7.505], [0.496, 2.392, 8.018], [5.641, 10.621, 5.476], [2.86, 2.685, 0.304], [7.586, 1.692, 4.436], [7.885, 2.514, 10.748], [7.928, 6.903, 4.346], [1.898, 10.606, 3.307], [6.977, 4.996, 1.385], [5.938, 0.605, 10.865], [9.073, 10.691, 10.2], [9.144, 8.212, 8.029], [4.532, 8.247, 3.462], [5.245, 0.05, 2.808], [7.815, 6.154, 9.325], [1.46, 1.548, 5.583], [8.974, 4.062, 5.379], [4.728, 10.168, 8.829]]}}, "run_times": ["melt and quench on the learned potential PET-MAD-S 1.6 (with VASP's single points, to correct its pressure), 6 runs (100 atoms): 3,634 to 6,560 s each on 4 vCPUs (AMD EPYC, Intel Xeon).", "r²SCAN+rVV10 relaxation in VASP, 6 runs (100 atoms): 495 to 1,492 s each on 16 vCPUs (AMD EPYC).", "r²SCAN response to a field in VASP, 4 runs (100 atoms): 1,449 to 2,441 s each on 16 vCPUs (AMD EPYC).", "r²SCAN+rVV10 force constants in VASP, 4 runs (100 atoms): 906 to 1,030 s each on 16 vCPUs (AMD EPYC).", "r²SCAN+rVV10 elastic constants in VASP, 6 runs (100 atoms): 1,264 to 2,963 s each on 16 vCPUs (AMD EPYC, Intel Xeon).", "HSE06 levels in VASP, 4 runs (100 atoms): 144 to 316 s each on 16 vCPUs (AMD EPYC, Intel Xeon).", "r²SCAN optical spectrum in VASP, 4 runs (100 atoms): 714 to 884 s each on 16 vCPUs (AMD EPYC, Intel Xeon)."]}